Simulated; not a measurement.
{"formula": "Ca3FeRhO6", "space_group": "R-3c", "property": "orbital make-up of the electronic states", "method": {"name": "r²SCAN+U (U = 2.5 eV on Fe), with Löwdin's projections of the states", "program": "our DFT code", "known_error": "In our tests on eleven compounds of Cr to Ni, VASP's U, which acts on other orbitals than our DFT code's, gave the d states 1 to 9 points more of the valence edge, in one made the lowest empty state another band's, and moved the d states' centre up by up to 0.4 eV and the anion's p down by up to 0.6 in the five where those were compared, while another choice of orbitals often changes a share by 10 to 60% of itself."}, "notes": ["Our DFT code projects the states on free atoms' orbitals, made orthogonal by Löwdin's method, and our own script averages over energy, so counts and shares are approximate.", "A shell's centre is the mean energy of the middle 80% of its filled states, over all its element's atoms, and its marks are the means around their 10% and 90% points. Its count includes its share of the bonds, so a formally empty shell has one too.", "What a shell has below the lowest energy that is counted, as in the 2s bands of N, O and F, is left out, so its count can be short.", "Energies are from the valence-band top, and states are counted down to −12 eV. A shell may have gaps between its marks, so its centre is a mean and needn't be a level. Weight in a distant band can pull a mark far out, and the centre too.", "The U lowers the filled states of the shell that it acts on and raises the empty ones, so these figures depend on its size.", "The shares of the highest filled and the lowest empty state are means over any states that are degenerate with them. Those within 0.3 eV can differ, since a flatter band nearby can outweigh that state.", "The rest of the states lies in shells that aren't named, such as most elements' outer s, or in no orbital, as between the atoms. Most metals' empty p shells aren't projected on, so their neighbours' counts and shares take in part of that weight.", "The empty d shell of Ca is projected on for the shares, and not for the counts.", "The d shell of Ca is wide enough to take in part of the neighbours' states, so its weight in the filled states can be too high.", "The remaining notes are on the crystal's structure and ground state.", "In our tests on oxides, the gap in r²SCAN with a U missed measured ones by 0.5 eV on average, and was about as often too wide as too narrow.", "r²SCAN+U can choose the wrong magnetic order, or give one to a crystal that really has none."], "values": {"filled_shells": {"Fe 3d": {"electrons_per_atom": 5.8, "centre_eV": -6.32, "lower_mark_eV": -7.4, "upper_mark_eV": -2.4}, "Rh 4d": {"electrons_per_atom": 7.3, "centre_eV": -2.7, "lower_mark_eV": -5.7, "upper_mark_eV": -0.2}, "O 2p": {"electrons_per_atom": 5.2, "centre_eV": -3.42, "lower_mark_eV": -5.5, "upper_mark_eV": -1.4}}, "shares_within_0.3_eV_of_the_valence_band_top_percent": {"Rh 4d": 55, "O 2p": 38, "Fe 3d": 3, "Ca 3d": 2, "the rest": 2}, "shares_within_0.3_eV_of_the_conduction_band_bottom_percent": {"Fe 3d": 83, "O 2p": 10, "Ca 3d": 3, "Rh 4d": 2, "the rest": 2}, "shares_of_the_highest_filled_state_percent": {"Rh 4d": 54, "O 2p": 43, "Ca 3d": 1, "the rest": 1}, "shares_of_the_lowest_empty_state_percent": {"Fe 3d": 82, "O 2p": 9, "Ca 3d": 6, "Rh 4d": 1, "the rest": 2}}, "structure": {"cell": {"a": 9.144, "c": 10.783}, "sites": [["Ca", "18e", 0.3691, 0, 0.25], ["Fe", "6a", 0, 0, 0.25], ["Rh", "6b", 0, 0, 0], ["O", "36f", 0.0204, 0.1785, 0.3792]], "relaxed_in": "r²SCAN+U (U = 2.5 eV on Fe)", "starting_structure": "a measured one from the Crystallography Open Database"}, "ground_state": {"method": "r²SCAN+U", "program": "our DFT code", "energy_above_hull_meV_per_atom": 10, "magnetic_order": "antiferromagnetic"}, "run_times": {"this_property": ["Our DFT code, r²SCAN+U single point with density of states, 2 runs (44 atoms, 36 k-points, 378-point k-mesh for the density of states, spin-polarised): 4.4 to 4.9 min each on 16 vCPUs (AMD EPYC).", "Of these, the runs added for the analysis of the shells (methods run: r²SCAN+U) used 78 vCPU-minutes.", "Of these, the runs added for the analysis of the band edges (methods run: r²SCAN+U) used 70 vCPU-minutes.", "A calculation may also rest on runs that weren't added for it."]}}